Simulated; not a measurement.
{"formula": "RuRh2Al3", "space_group": "P4/mmm", "property": "Bader charges", "method": {"name": "r²SCAN, with Bader's analysis of the density", "program": "our DFT code", "known_error": "In our tests on over 100 crystals, our DFT code's and VASP's mean charges of an element differed by 0.01 e in the median, and by about 0.3 e at most, in perchlorates, where our DFT code's match a calculation with all the electrons."}, "notes": ["A Bader charge is not an oxidation state: in a salt it's usually smaller, and in an alloy it also counts how the atoms share the space.", "Our own script averages the atoms' charges, and gives any maximum of the density on a bond between two like atoms of a non-metal or metalloid to those atoms.", "Electrons between the atoms, as in an electride, count as an atom's unless the density has a maximum there."], "structure": {"cell": {"a": 2.981, "c": 8.915}, "sites": [["Ru", "1a", 0, 0, 0], ["Rh", "2g", 0, 0, 0.3346], ["Al", "1d", 0.5, 0.5, 0.5], ["Al", "2h", 0.5, 0.5, 0.1605]], "relaxed_in": "r²SCAN", "starting_structure": "a calculated one from the Alexandria database"}, "values": {"mean_charges_e": {"Ru": -2.33, "Rh": -1.97, "Al": 2.09}, "mean_basin_volumes_Å3": {"Ru": 21.9, "Rh": 21.2, "Al": 5.0}}, "ground_state": {"method": "r²SCAN", "program": "our DFT code", "energy_above_hull_meV_per_atom": 11, "magnetic_order": "none"}, "run_times": {"this_property": ["Our DFT code, r²SCAN single point with Bader charges (6 atoms, 1,152 k-points): 12 s on 4 vCPUs (AMD EPYC)."]}}